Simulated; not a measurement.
{"formula": "CuGa3P2Se2", "space_group": "P-4m2", "property": "orbital make-up of the electronic states", "method": {"name": "r²SCAN, with Löwdin's projections of the states", "program": "our DFT code", "known_error": "In our tests on 61 crystals, our DFT code and VASP agreed within 0.05 eV on a centre and 1 point on a share nine times in ten, but another choice of orbitals often changes a share by 10 to 60% of itself, and typically moves a centre by 0.1 eV, or by 0.3 for an early metal's d and 0.7 for a metal's p."}, "notes": ["Our DFT code projects the states on free atoms' orbitals, made orthogonal by Löwdin's method, and our own script averages over energy, so counts and shares are approximate.", "A shell's centre is the mean energy of the middle 80% of its filled states, over all its element's atoms, and its marks are the means around their 10% and 90% points. Its count includes its share of the bonds, so a formally empty shell has one too.", "The shares of the highest filled and the lowest empty state are means over any states that are degenerate with them. Those within 0.3 eV can differ, since a flatter band nearby can outweigh that state.", "The rest of the states lies in shells that aren't named, such as most elements' outer s, or in no orbital, as between the atoms. At the lowest empty state it is so large that the named shells are a poor description. Most metals' empty p shells aren't projected on, so their neighbours' counts and shares take in part of that weight.", "These states are calculated without spin–orbit coupling, which would split Se 4p.", "The remaining notes are on the crystal's structure and ground state.", "r²SCAN puts Cu's and Ag's filled d levels too high, so such a compound's gap is typically 0.6 to 1.1 eV too narrow, and can close."], "values": {"filled_shells": {"Cu 3d": {"electrons_per_atom": 9.8, "centre_eV": -1.84, "lower_mark_eV": -3.6, "upper_mark_eV": -0.8}, "Ga 4s": {"electrons_per_atom": 1.0, "centre_eV": -7.93, "lower_mark_eV": -13.1, "upper_mark_eV": -4.4}, "Ga 4p": {"electrons_per_atom": 1.8, "centre_eV": null, "lower_mark_eV": null, "upper_mark_eV": -2.3}, "P 3p": {"electrons_per_atom": 3.7, "centre_eV": -3.98, "lower_mark_eV": -7.4, "upper_mark_eV": -2.0}, "Se 4p": {"electrons_per_atom": 4.6, "centre_eV": -3.86, "lower_mark_eV": -6.4, "upper_mark_eV": -1.0}}, "shares_within_0.3_eV_of_the_valence_band_top_percent": {"Cu 3d": 45, "Se 4p": 43, "P 3p": 7, "Ga 4p": 3, "the rest": 3}, "shares_within_0.3_eV_of_the_conduction_band_bottom_percent": {"Ga 4s": 39, "Ga 4p": 16, "Se 4p": 12, "P 3p": 5, "Cu 3d": 2, "the rest": 26}, "shares_of_the_highest_filled_state_percent": {"Se 4p": 43, "Cu 3d": 40, "P 3p": 14, "Ga 4p": 2, "the rest": 2}, "shares_of_the_lowest_empty_state_percent": {"Ga 4s": 46, "Se 4p": 6, "Ga 4p": 5, "Cu 3d": 2, "P 3p": 1, "the rest": 40}}, "structure": {"cell": {"a": 3.884, "c": 11.142}, "sites": [["Cu", "1a", 0, 0, 0], ["Ga", "1d", 0, 0, 0.5], ["Ga", "2f", 0.5, 0.5, 0.2578], ["P", "2g", 0, 0.5, 0.3783], ["Se", "2g", 0, 0.5, 0.8745]], "relaxed_in": "r²SCAN", "starting_structure": "a calculated one, made by putting other elements into a structure from the Materials Project or the Crystallography Open Database and relaxing it with the learned potential PET-OMat"}, "ground_state": {"method": "r²SCAN", "program": "our DFT code", "energy_above_hull_meV_per_atom": 8, "magnetic_order": "none"}, "notes_on_the_results": {"notes": ["Part of Ga 4p lies far down, among the s bands, which pull its lower mark down to −12.9 eV, and can pull its centre too, which comes out at −5.76 eV, so neither is given as a value.", "Energies are from the valence-band top, and states are counted down to −12 eV, or −17 for Ga 4s, Ga 4p, P 3p and Se 4p. A shell may have gaps between its marks, so its centre is a mean and needn't be a level. Weight in a distant band can pull a mark far out, and the centre too."]}, "run_times": {"this_property": ["Our DFT code, r²SCAN single point with density of states (8 atoms, 192 k-points, 980-point k-mesh for the density of states): 22 s on 16 vCPUs (AMD EPYC)."]}}